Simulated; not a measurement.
{"material": "LaH₂ on Si(111)", "family": "metallic compounds on silicon and germanium", "design": {"semiconductor": "Si", "face": "(111)", "contact": "LaH2"}, "name": "LaH₂ on Si(111)", "semiconductor": "Si", "semiconductor_face": "(111)", "contact": "LaH2", "contact_structure": "relaxed from COD 1538926", "contact_space_group": "Fm-3m", "spin": "none, so any magnetic order is left out", "terminating_element": null, "segregated_element": null, "method": "Periodic cells of alternating semiconductor and contact, each with two interfaces and its own orientation of the contact, which takes the strain. The learned potential PET-MAD chose each cell's endings and arrangement. Our DFT code then relaxed all but the semiconductor's middle in r²SCAN (PAW, 480 eV). A barrier joins r²SCAN's Fermi level to the bulk's HSE06 band edges through the electrostatic potential in that middle, with spin–orbit coupling in the valence edge. It and the interface energy are means of the cell's two interfaces. The interface energy is against the bulk semiconductor and the strained contact, whose strain energy is the learned potential's, at the chemical potentials given, which are in the middle of any range that is left free, and against the pure element for any added atoms. That with no reservoir has each cell at the potentials that favour it least, of those that the two crystals allow. A relaxation has settled once its forces are under 0.12 eV/Å and the next step promises under 0.03 eV, or once they are under 0.35 eV/Å and two steps have gained under 0.03 eV.", "check_against_measurements": {"summary": "This method failed its comparison with measurements on such contacts. Against published barriers of 12 compound contacts on Si and Ge, half of them sputtered nitrides and most with one reading, it was 0.30 eV off (root mean square). The difference between two contacts was 0.36 eV off, which is worse than the 0.26 eV of predicting none, and had the right sign in only 7 of 18 pairs that differ by 0.2 eV or more. Three of the nitrides, including the worst miss, had an amorphous layer at the interface, which the calculation lacks, but it fails without them too. SiGe and interface energies are unchecked. So these values are this method's, and aren't known to be a real contact's.", "properties": {}}, "notes": ["every interface is clean and at 0 K; the search lets the outer 3 to 4 Å of each crystal mix, which for a reactive metal can take up most or all of the contact, as that may be only 11 Å thick", "the search is short and can miss the lowest arrangement, and the barriers have no image lowering or band bending", "the k-mesh is shifted to leave out the zone's centre, so states at a band's very edge aren't sampled; a negative barrier means that the Fermi level lies in the band, and its size is rough", "VASP supplied the band edges' small steps from the k-mesh to the true extrema, and the spin–orbit shift"], "caution": "Some of these results are doubtful; see the notes after them.", "electron_barrier_eV": 0.25, "hole_barrier_eV": 0.87, "hse06_band_gap_eV": 1.12, "interface_energy_J_per_m2": -0.06, "interface_energy_with_no_reservoir_J_per_m2": 0.34, "values_are": "means over the cells", "cells_without_a_result": 0, "barrier_standard_error_eV": 0.15, "barrier_standard_error_is": "from the difference between a cell's two interfaces", "chemical_potentials_against_the_elements_eV": {"Si": 0.0, "La": -1.11, "H": -0.56}, "cells": [{"contact_face": "(111)", "contact_strains_percent": [-4.0, -4.0], "area_angstrom2": 38.4, "formula": "H26La15Si48", "electron_barrier_eV": 0.23, "hole_barrier_eV": 0.89, "interface_energy_J_per_m2": -0.12, "rough_electron_barriers_at_the_semiconductors_upper_and_lower_faces_from_the_field_in_its_middle_eV": [0.32, 0.14], "k_mesh": [6, 6, 1], "largest_force_eV_per_angstrom": 0.049, "relaxation_settled": true, "thickest_mixed_layer_angstrom": 0.0, "contact_atoms": 41, "contact_atoms_over_3.6_angstrom_from_the_semiconductors": 35, "structure_from_the_learned_potential": {"lattice_angstrom": [[0.0, 6.662, 0.0], [-5.77, -3.331, 0.0], [-0.024, 2.215, 40.739]], "species": ["H", "H", "H", "H", "H", "La", "La", "La", "Si", "Si", "Si", "Si", "Si", "Si", "Si", "Si", "Si", "Si", "Si", "Si", "Si", "Si", "Si", "Si", "Si", "Si", "Si", "Si", "Si", "Si", "Si", "Si", "Si", "Si", "Si", "Si", "Si", "Si", "Si", "Si", "Si", "Si", "Si", "Si", "Si", "Si", "Si", "Si", "Si", "Si", "Si", "Si", "Si", "Si", "Si", "Si", "La", "La", "La", "H", "H", "H", "H", "H", "H", "La", "La", "La", "H", "H", "H", "H", "H", "H", "La", "La", "La", "H", "H", "H", "H", "H", "H", "La", "La", "La", "H", "H", "H"], "cartesian_positions_angstrom": [[-5.764, -1.104, -15.306], [-3.84, 2.227, -15.299], [-3.742, 4.502, -14.531], [-0.09, 4.499, -14.53], [-1.916, 1.0, -14.53], [-3.889, 0.031, -13.754], [-1.916, 3.275, -13.755], [-5.711, 3.362, -13.754], [-1.913, 5.553, -11.51], [-3.836, 2.223, -11.46], [-5.76, -1.109, -11.46], [-1.911, 3.342, -10.593], [0.004, 6.66, -10.592], [-3.828, -0.002, -10.593], [-5.765, 3.328, -8.246], [-1.917, 3.331, -8.247], [-3.838, -0.004, -8.246], [-1.917, 1.109, -7.462], [-3.84, 4.438, -7.461], [-5.762, 1.106, -7.462], [-1.923, 1.11, -5.104], [-3.846, -2.221, -5.104], [0.0, 4.442, -5.104], [0.0, 2.221, -4.318], [-1.923, -1.11, -4.318], [-3.846, 2.221, -4.318], [0.0, 2.221, -1.963], [-1.923, -1.11, -1.963], [-3.846, 2.221, -1.963], [-3.846, 0.0, -1.178], [0.0, 6.662, -1.178], [-1.923, 3.331, -1.178], [-3.846, 0.0, 1.178], [0.0, 6.662, 1.178], [-1.923, 3.331, 1.178], [-1.923, 1.11, 1.963], [-3.846, -2.221, 1.963], [0.0, 4.442, 1.963], [-1.923, 1.11, 4.318], [-3.846, -2.221, 4.318], [0.0, 4.442, 4.318], [0.0, 2.221, 5.104], [-1.923, -1.11, 5.104], [-3.846, 2.221, 5.104], [-1.927, 5.549, 7.461], [-3.851, 2.218, 7.462], [-5.774, -1.112, 7.463], [-1.929, 3.329, 8.247], [-5.775, 3.329, 8.247], [-3.851, -0.002, 8.247], [-1.936, 3.327, 10.595], [-0.012, 6.659, 10.595], [-3.86, -0.004, 10.595], [-0.013, 4.437, 11.476], [-1.936, 1.105, 11.476], [-3.859, 4.436, 11.476], [-1.935, 3.325, 13.752], [-0.012, 6.656, 13.752], [-3.858, -0.006, 13.752], [-3.858, 2.214, 14.64], [-0.012, 2.214, 14.64], [-1.935, 5.545, 14.64], [-1.937, 3.324, 16.202], [-0.013, 6.654, 16.202], [-3.86, -0.008, 16.202], [-3.858, 2.212, 17.063], [-1.935, 5.545, 17.063], [-0.013, 2.212, 17.063], [-0.013, 4.433, 17.963], [-3.86, 4.433, 17.963], [-1.936, 1.102, 17.977], [-3.858, 2.213, 19.503], [-1.938, 5.548, 19.503], [-0.017, 2.213, 19.503], [-0.012, 4.434, 20.397], [-3.859, 4.434, 20.397], [-1.936, 1.103, 20.418], [-1.937, 3.326, 21.34], [-0.012, 6.654, 21.342], [-3.862, -0.009, 21.341], [-0.014, 4.437, 22.806], [-3.862, 4.436, 22.806], [-1.938, 1.105, 22.881], [-1.936, 3.37, 23.769], [0.025, 6.635, 23.771], [-3.897, -0.027, 23.77], [-3.788, 2.174, 24.544], [-1.938, 5.63, 24.542], [-0.088, 2.176, 24.542]]}, "structure_relaxed_in_r2scan": {"lattice_angstrom": [[0.0, 6.662, 0.0], [-5.77, -3.331, 0.0], [0.025, 2.186, 40.775]], "species": ["H", "H", "H", "H", "H", "La", "La", "La", "Si", "Si", "Si", "Si", "Si", "Si", "Si", "Si", "Si", "Si", "Si", "Si", "Si", "Si", "Si", "Si", "Si", "Si", "Si", "Si", "Si", "Si", "Si", "Si", "Si", "Si", "Si", "Si", "Si", "Si", "Si", "Si", "Si", "Si", "Si", "Si", "Si", "Si", "Si", "Si", "Si", "Si", "Si", "Si", "Si", "Si", "Si", "Si", "La", "La", "La", "H", "H", "H", "H", "H", "H", "La", "La", "La", "H", "H", "H", "H", "H", "H", "La", "La", "La", "H", "H", "H", "H", "H", "H", "La", "La", "La", "H", "H", "H"], "cartesian_positions_angstrom": [[-5.767, -1.153, -15.131], [-3.805, 2.245, -15.132], [-3.756, 4.484, -14.54], [-0.049, 4.473, -14.564], [-1.912, 1.016, -14.54], [-3.856, 0.009, -13.806], [-1.911, 3.292, -13.815], [-5.727, 3.344, -13.815], [-1.917, 5.551, -11.477], [-3.837, 2.228, -11.472], [-5.768, -1.117, -11.472], [-1.91, 3.334, -10.582], [0.007, 6.654, -10.582], [-3.833, -0.005, -10.587], [-5.771, 3.331, -8.238], [-1.923, 3.334, -8.238], [-3.846, 0.001, -8.24], [-1.919, 1.11, -7.462], [-3.843, 4.44, -7.462], [-5.764, 1.108, -7.461], [-1.923, 1.11, -5.104], [-3.846, -2.221, -5.104], [0.0, 4.442, -5.104], [0.0, 2.221, -4.318], [-1.923, -1.11, -4.318], [-3.846, 2.221, -4.318], [0.0, 2.221, -1.963], [-1.923, -1.11, -1.963], [-3.846, 2.221, -1.963], [-3.846, 0.0, -1.178], [0.0, 6.662, -1.178], [-1.923, 3.331, -1.178], [-3.846, 0.0, 1.178], [0.0, 6.662, 1.178], [-1.923, 3.331, 1.178], [-1.923, 1.11, 1.963], [-3.846, -2.221, 1.963], [0.0, 4.442, 1.963], [-1.923, 1.11, 4.318], [-3.846, -2.221, 4.318], [0.0, 4.442, 4.318], [0.0, 2.221, 5.104], [-1.923, -1.11, 5.104], [-3.846, 2.221, 5.104], [-1.93, 5.551, 7.461], [-3.853, 2.22, 7.461], [-5.776, -1.112, 7.461], [-1.925, 3.327, 8.238], [-5.772, 3.327, 8.238], [-3.848, -0.004, 8.238], [-1.942, 3.333, 10.58], [-0.019, 6.664, 10.58], [-3.866, 0.002, 10.58], [-0.017, 4.442, 11.472], [-1.94, 1.11, 11.473], [-3.864, 4.441, 11.472], [-1.951, 3.336, 13.778], [-0.026, 6.666, 13.778], [-3.874, 0.005, 13.778], [-3.869, 2.222, 14.649], [-0.024, 2.223, 14.647], [-1.947, 5.554, 14.648], [-1.935, 3.324, 16.184], [-0.012, 6.654, 16.186], [-3.858, -0.008, 16.184], [-3.86, 2.214, 17.074], [-1.939, 5.545, 17.074], [-0.015, 2.215, 17.074], [-0.016, 4.437, 17.982], [-3.864, 4.436, 17.982], [-1.94, 1.105, 17.981], [-3.856, 2.211, 19.51], [-1.929, 5.541, 19.512], [-0.007, 2.208, 19.512], [-0.003, 4.425, 20.417], [-3.847, 4.429, 20.417], [-1.933, 1.101, 20.416], [-1.93, 3.315, 21.331], [-0.012, 6.654, 21.322], [-3.849, -0.009, 21.331], [0.0, 4.421, 22.838], [-3.842, 4.428, 22.838], [-1.924, 1.095, 22.85], [-1.928, 3.319, 23.74], [-0.003, 6.648, 23.721], [-3.852, -0.014, 23.74], [-3.826, 2.193, 24.569], [-1.913, 5.571, 24.558], [-0.026, 2.178, 24.558]]}}, {"contact_face": "(111)", "contact_strains_percent": [-4.0, -4.0], "area_angstrom2": 38.4, "formula": "H27La12Si48", "electron_barrier_eV": 0.26, "hole_barrier_eV": 0.85, "interface_energy_J_per_m2": 0.0, "rough_electron_barriers_at_the_semiconductors_upper_and_lower_faces_from_the_field_in_its_middle_eV": [0.56, -0.03], "k_mesh": [6, 6, 1], "largest_force_eV_per_angstrom": 0.076, "relaxation_settled": true, "thickest_mixed_layer_angstrom": 0.0, "contact_atoms": 39, "contact_atoms_over_3.6_angstrom_from_the_semiconductors": 22, "structure_from_the_learned_potential": {"lattice_angstrom": [[0.0, 6.662, 0.0], [-5.77, -3.331, 0.0], [-0.029, 0.042, 38.131]], "species": ["H", "H", "H", "La", "La", "La", "H", "H", "H", "Si", "Si", "Si", "Si", "Si", "Si", "Si", "Si", "Si", "Si", "Si", "Si", "Si", "Si", "Si", "Si", "Si", "Si", "Si", "Si", "Si", "Si", "Si", "Si", "Si", "Si", "Si", "Si", "Si", "Si", "Si", "Si", "Si", "Si", "Si", "Si", "Si", "Si", "Si", "Si", "Si", "Si", "Si", "Si", "Si", "Si", "Si", "Si", "H", "H", "La", "La", "La", "H", "H", "H", "H", "H", "H", "H", "La", "La", "La", "H", "H", "H", "H", "H", "H", "La", "La", "La", "H", "H", "H", "H", "H", "H"], "cartesian_positions_angstrom": [[-3.836, 2.214, -19.578], [0.045, -0.033, -18.297], [-3.827, 0.033, -18.378], [-1.916, 3.343, -13.881], [-3.826, 0.005, -13.837], [-5.767, 3.322, -13.834], [-5.756, 1.106, -13.881], [-1.907, 1.125, -13.72], [-5.75, -1.104, -12.8], [-3.836, 2.238, -11.527], [-1.923, 5.539, -11.519], [-5.76, -1.112, -11.215], [-5.758, 3.245, -10.595], [-1.975, 3.366, -10.588], [-3.778, 0.044, -10.591], [-5.762, 3.346, -8.249], [-3.836, 0.02, -8.233], [-1.917, 3.345, -8.238], [-3.839, 4.454, -7.459], [-1.908, 1.13, -7.455], [-5.763, 1.122, -7.459], [-1.923, 1.11, -5.104], [-3.846, -2.221, -5.104], [0.0, 4.442, -5.104], [0.0, 2.221, -4.318], [-1.923, -1.11, -4.318], [-3.846, 2.221, -4.318], [0.0, 2.221, -1.963], [-1.923, -1.11, -1.963], [-3.846, 2.221, -1.963], [-3.846, 0.0, -1.178], [0.0, 6.662, -1.178], [-1.923, 3.331, -1.178], [-3.846, 0.0, 1.178], [0.0, 6.662, 1.178], [-1.923, 3.331, 1.178], [-1.923, 1.11, 1.963], [-3.846, -2.221, 1.963], [0.0, 4.442, 1.963], [-1.923, 1.11, 4.318], [-3.846, -2.221, 4.318], [0.0, 4.442, 4.318], [0.0, 2.221, 5.104], [-1.923, -1.11, 5.104], [-3.846, 2.221, 5.104], [-1.936, 5.547, 7.468], [-5.784, -1.11, 7.471], [-3.855, 2.219, 7.456], [-1.94, 3.326, 8.257], [-3.86, -0.0, 8.255], [-5.78, 3.324, 8.254], [-1.939, 3.326, 10.602], [-3.859, -0.001, 10.6], [-0.011, -0.003, 10.601], [-3.857, 4.436, 11.457], [-1.936, 1.108, 11.458], [-5.782, 1.106, 11.457], [-1.935, 5.547, 13.752], [-0.012, 2.215, 13.743], [-5.782, 3.325, 13.816], [-3.86, -0.005, 13.816], [-1.938, 3.324, 13.823], [-3.856, 2.216, 13.538], [-0.015, 4.436, 14.952], [-1.937, 1.109, 14.942], [-3.86, -2.221, 14.933], [-0.132, 0.062, 16.469], [-1.823, 3.402, 16.458], [-3.871, -0.124, 16.45], [-2.037, 1.168, 17.354], [-3.854, 4.344, 17.346], [-5.694, 1.154, 17.351], [-3.851, 2.225, 16.302], [-0.022, 2.217, 18.217], [-1.936, -1.1, 18.21], [-1.924, 1.312, 19.757], [-3.671, -2.288, 19.68], [-0.141, 4.392, 19.773], [-3.928, 2.217, 20.802], [-5.69, -1.138, 20.718], [-1.936, 5.673, 20.709], [-0.032, 0.028, 21.905], [-1.902, 3.371, 21.659], [-3.86, 0.038, 21.885], [-3.848, 2.281, 23.246], [-0.008, 2.244, 23.171], [-1.966, -1.07, 23.186]]}, "structure_relaxed_in_r2scan": {"lattice_angstrom": [[0.0, 6.662, 0.0], [-5.77, -3.331, 0.0], [-0.066, 0.043, 37.928]], "species": ["H", "H", "H", "La", "La", "La", "H", "H", "H", "Si", "Si", "Si", "Si", "Si", "Si", "Si", "Si", "Si", "Si", "Si", "Si", "Si", "Si", "Si", "Si", "Si", "Si", "Si", "Si", "Si", "Si", "Si", "Si", "Si", "Si", "Si", "Si", "Si", "Si", "Si", "Si", "Si", "Si", "Si", "Si", "Si", "Si", "Si", "Si", "Si", "Si", "Si", "Si", "Si", "Si", "Si", "Si", "H", "H", "La", "La", "La", "H", "H", "H", "H", "H", "H", "H", "La", "La", "La", "H", "H", "H", "H", "H", "H", "La", "La", "La", "H", "H", "H", "H", "H", "H"], "cartesian_positions_angstrom": [[-3.726, 2.256, -19.605], [-0.012, -0.025, -18.819], [-3.774, -0.042, -18.984], [-1.919, 3.34, -13.931], [-3.818, -0.002, -13.936], [-5.761, 3.292, -13.943], [-5.748, 1.077, -13.517], [-1.892, 1.114, -13.56], [-5.742, -1.13, -12.749], [-3.855, 2.262, -11.538], [-1.962, 5.541, -11.536], [-5.752, -1.121, -11.189], [-5.778, 3.252, -10.59], [-1.978, 3.363, -10.595], [-3.782, 0.049, -10.591], [-5.779, 3.323, -8.241], [-3.845, 0.013, -8.241], [-1.922, 3.331, -8.24], [-3.846, 4.442, -7.471], [-1.918, 1.11, -7.458], [-5.767, 1.106, -7.457], [-1.923, 1.11, -5.104], [-3.846, -2.221, -5.104], [0.0, 4.442, -5.104], [0.0, 2.221, -4.318], [-1.923, -1.11, -4.318], [-3.846, 2.221, -4.318], [0.0, 2.221, -1.963], [-1.923, -1.11, -1.963], [-3.846, 2.221, -1.963], [-3.846, 0.0, -1.178], [0.0, 6.662, -1.178], [-1.923, 3.331, -1.178], [-3.846, 0.0, 1.178], [0.0, 6.662, 1.178], [-1.923, 3.331, 1.178], [-1.923, 1.11, 1.963], [-3.846, -2.221, 1.963], [0.0, 4.442, 1.963], [-1.923, 1.11, 4.318], [-3.846, -2.221, 4.318], [0.0, 4.442, 4.318], [0.0, 2.221, 5.104], [-1.923, -1.11, 5.104], [-3.846, 2.221, 5.104], [-1.926, 5.555, 7.468], [-5.774, -1.107, 7.468], [-3.85, 2.223, 7.464], [-1.924, 3.33, 8.251], [-3.844, 0.002, 8.25], [-5.765, 3.33, 8.25], [-1.93, 3.338, 10.601], [-3.851, 0.011, 10.6], [-0.001, 0.006, 10.599], [-3.843, 4.451, 11.482], [-1.91, 1.11, 11.478], [-5.772, 1.11, 11.482], [-1.924, 5.558, 13.624], [-0.002, 2.227, 13.656], [-5.75, 3.324, 13.855], [-3.843, 0.03, 13.839], [-1.943, 3.326, 13.853], [-3.849, 2.233, 13.34], [-0.025, 4.427, 14.965], [-1.882, 1.103, 14.965], [-3.837, -2.172, 14.943], [-0.123, 0.07, 16.394], [-1.822, 3.395, 16.434], [-3.876, -0.114, 16.344], [-2.023, 1.131, 17.332], [-3.856, 4.39, 17.305], [-5.677, 1.171, 17.333], [-3.835, 2.239, 16.088], [-0.073, 2.259, 18.067], [-1.919, -1.174, 18.052], [-1.963, 1.213, 19.868], [-3.805, -2.241, 19.773], [-0.076, 4.418, 19.84], [-3.909, 2.27, 20.633], [-5.747, -1.119, 20.56], [-1.968, 5.591, 20.565], [-0.068, 0.006, 21.617], [-1.914, 3.342, 21.536], [-3.865, 0.046, 21.592], [-3.892, 2.219, 23.019], [-0.073, 2.267, 22.979], [-1.941, -1.051, 22.969]]}}], "notes_on_the_results": {"notes": ["at electron barriers under 0.11 eV the Fermi level is inside r²SCAN's own conduction band, whose electrons may hold the barrier up", "a negative interface energy may mean that the two crystals gain by reacting, or may come from where a free chemical potential was put in its range. The barrier is that of the arrangements found, and another search could give a different one", "the search could add or remove atoms at the chemical potentials given, as if from a reservoir, and the interface energy includes what that gained; had the two crystals been their only source, with pure elements left over, the same cells would give 0.34 J/m², or less if those elements reacted in turn"]}, "run_times": ["structure search with the learned potential PET-MAD, 3 runs (87 to 196 atoms): 439 to 1,418 s each on 16 vCPUs (AMD EPYC).", "r²SCAN relaxation in our DFT code, 2 runs (87 to 89 atoms): 43 to 77 s each on 16 vCPUs (AMD EPYC).", "r²SCAN single point in our DFT code (89 atoms): 178 s on 16 vCPUs (AMD EPYC).", "r²SCAN single point in our DFT code (87 atoms): 49 s on 16 vCPUs (AMD EPYC)."]}